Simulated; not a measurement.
{"formula": "Cu2ZrTeSe2", "space_group": "C2/m", "property": "band gap under pressure", "method": {"name": "r²SCAN, from cells of slightly less and more volume with the shape and atoms relaxed, at 0 K", "program": "dft", "known_error": "In our tests of r²SCAN on nine mostly stiff crystals without moments, the gap's dE/d ln V was on average 1.0 eV from the measured one and its dE/dP 7 meV per GPa, though a soft crystal's error per GPa can be many times that."}, "notes": ["The slopes leave out spin–orbit coupling, which can change them.", "The remaining notes are on the crystal's structure and ground state.", "r²SCAN puts Cu's and Ag's filled d levels too high, so such a compound's gap is typically 0.6 to 1.1 eV too narrow, and can close."], "structure": {"cell": {"a": 19.488, "b": 3.943, "c": 6.998, "beta": 96.8}, "sites": [["Cu", "4i", 0.0449, 0, 0.157], ["Cu", "4i", 0.2867, 0, 0.5646], ["Zr", "4i", 0.3506, 0, 0.9504], ["Te", "4i", 0.4189, 0, 0.6216], ["Se", "4i", 0.0852, 0, 0.846], ["Se", "4i", 0.2468, 0, 0.2198]], "relaxed_in": "r²SCAN", "starting_structure": "a calculated one from the Open Quantum Materials Database"}, "values": {"gap_slope_with_pressure_meV_per_GPa": -40.6, "gap_slope_with_log_volume_eV": 2.17, "least_direct_gap_slope_with_log_volume_eV": 1.53, "hydrostatic_bulk_modulus_GPa": 53.4}, "ground_state": {"method": "r²SCAN", "program": "dft", "energy_above_hull_meV_per_atom": 40, "band_gap_eV": 0.24, "band_gap_with_spin_orbit_eV": 0.23, "magnetic_order": "none"}, "notes_on_the_results": {"notes": ["With 1% less and more volume (steps of 0.01 in ln V), and the shape and atoms relaxed, the pressure changes by +0.55 and −0.52 GPa, which is a bulk modulus of 53.4 GPa. Each 1% of volume changes a by 0.31%, b by 0.27% and c by 0.45%, and the angles too.", "The r²SCAN gap changes by −22 meV when squeezed and by +22 meV when stretched, so dE/d ln V is 2.17 eV and dE/dP is −40.6 meV per GPa.", "The least direct gap changes by −15 meV when squeezed and by +15 meV when stretched, so its dE/d ln V is 1.53 eV and its dE/dP is −28.7 meV per GPa."]}, "run_times": {"this_property": ["r²SCAN relaxation in a fixed cell, 7 runs (12 atoms, 160 k-points): from 10 s (1 step) to 59 s (6 steps) on 16 vCPUs (Intel Xeon), summing to 3.5 min.", "r²SCAN single point with band energies, 3 runs (12 atoms, 96 k-points): from 19 s to 30 s (both of those: bands at 156 k-points) on 16 vCPUs (Intel Xeon), summing to 73 s.", "Together these used 76 vCPU-minutes."]}}